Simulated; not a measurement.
{"material": "amorphous As₁₉Ge₆Se₇₅", "family": "infrared chalcogenide glasses", "design": {"base": "Se", "second": "As", "second_percent": 19, "third": "Ge", "third_percent": 6, "fourth": null, "fourth_percent": 0}, "nominal_atomic_percent": {"As": 19.0, "Ge": 6.0, "Se": 75.0}, "method": "One cell of this glass, which learned potentials quenched from the melt and DFT then relaxed. One cell's values scatter about the glass's. The melts were cooled under a load, which was chosen to bring six trial glasses near their measured densities. So fast a quench leaves more disorder than a real glass has, and the composition may really crystallise or unmix. VASP then calculated the cells in r²SCAN+rVV10 at one k-point, without spin. A cell counts as relaxed if no force is over 0.15 eV/Å. A learned potential proposes how the ions follow a strain or a field, and directions in which it slides are pinned. That can leave one cell's modulus a fifth too high. The moduli are Voigt's averages, an upper bound. Neighbours are counted within 0.4 Å of the sum of their covalent radii but not across four-membered rings, and their means are over the atoms. The mean bond length averages each kind of bond's median. The formation energy is from the elements' crystals and molecules, whose runs had their own cutoff and k-meshes, with no correction. The electrons' responses are plain r²SCAN's. The spectrum is of independent electrons on a finer mesh, with the empty bands raised by HSE06's shift. Tauc's line is fitted where α is 100,000 to 400,000 per cm. The index is at 1550 nm, from that spectrum alone. The index leaves out the defects' absorption, below the Tauc gap or under 0.25 eV in r²SCAN. A nearly gapless cell's index can be a fifth from the others'.", "check_against_measurements": {"summary": "Against measurements on chalcogenide films and glasses, this method's mean error, and its root-mean-square error in a change, were: density 3% low and 4% (32 cases, and 1 with no value); Young's modulus 14% low and 20% (32 cases); index 7% high and 11% (18 cases); dielectric constant κ 4% high and 24% (8 cases, and 2 with no value); Tauc gap 22% low and 29% (27 cases). Over amorphous materials of all sorts, they were 1% high and 2% for 50 bond lengths, and 1% high and 13% for 53 coordination numbers. Between like materials the Tauc gap did no better than predicting no change. There were too few cases to judge dielectric constant κ. No formation energy or thermal conductivity was compared.", "properties": {"density": {"bar": "met", "least_change_taken_as_resolved": "10%"}, "Young's modulus": {"bar": "missed, with an error in a change of 20%, against a bar of 13% and 44% for predicting no change", "least_change_taken_as_resolved": "22%"}, "refractive index": {"bar": "missed, with an error in a change of 11%, against a bar of 3.5% and 22% for predicting no change", "least_change_taken_as_resolved": "13%"}, "mean bond length": {"bar": "missed, with an error in a change of 2.7% among films, against a bar of 2% and 22% for predicting no change", "least_change_taken_as_resolved": "4%"}, "mean coordination number": {"bar": "missed, with an error in a change of 13% (15% among films), against a bar of 10% and 69% for predicting no change", "least_change_taken_as_resolved": "17%"}}, "failed": {"Tauc gap, between like materials": "an error in a change of 29%, against a bar of 9% and 24% for predicting no change"}}, "atoms_in_the_cell": {"As": 20, "Ge": 6, "Se": 77}, "density_g_per_cm3": 4.337, "youngs_modulus_gpa": 17.325, "mean_coordination": 2.311, "mean_bond_length_angstrom": 2.403, "formation_energy_ev_per_atom": -0.016, "bulk_modulus_gpa": 12.608, "shear_modulus_gpa": 6.816, "failures": [], "structure_from_the_learned_potential": {"cubic_cell_side_angstrom": 14.636, "positions_angstrom": {"As": [[13.735, 4.462, 1.369], [6.257, 9.86, 11.746], [6.759, 4.223, 5.072], [11.419, 4.554, 5.856], [0.709, 14.099, 6.22], [1.529, 2.392, 3.94], [7.077, 7.763, 0.002], [5.038, 6.485, 8.753], [9.877, 12.096, 12.689], [8.261, 3.34, 11.448], [5.59, 0.133, 0.787], [10.521, 12.632, 1.88], [9.391, 2.067, 4.043], [13.814, 9.186, 3.98], [4.756, 11.084, 8.481], [7.236, 9.088, 8.477], [6.18, 4.469, 14.105], [7.488, 11.58, 3.395], [12.754, 5.039, 12.407], [0.73, 1.414, 9.2]], "Ge": [[3.319, 4.287, 1.587], [12.853, 8.945, 9.795], [12.408, 0.91, 1.8], [3.438, 4.975, 5.054], [13.566, 6.899, 6.785], [13.256, 12.964, 8.539]], "Se": [[1.219, 14.621, 3.919], [0.426, 11.396, 8.765], [2.946, 3.529, 12.649], [9.503, 4.191, 2.905], [13.413, 0.216, 9.979], [7.936, 10.63, 10.162], [5.348, 0.68, 8.753], [3.001, 5.369, 14.088], [10.896, 10.345, 1.207], [3.545, 11.914, 10.404], [6.795, 13.875, 3.881], [6.632, 12.618, 0.276], [11.886, 12.08, 13.91], [9.528, 8.999, 2.809], [10.661, 14.161, 11.732], [14.156, 7.097, 9.094], [3.526, 14.54, 7.483], [12.618, 6.154, 2.66], [13.05, 13.329, 6.194], [5.723, 5.656, 10.887], [3.19, 9.398, 7.794], [11.261, 11.937, 9.286], [10.031, 1.23, 1.826], [2.188, 5.511, 7.02], [4.67, 14.009, 2.876], [11.402, 7.463, 6.269], [3.848, 2.664, 4.847], [8.687, 5.593, 4.617], [9.657, 12.18, 4.203], [14.525, 3.434, 11.975], [6.648, 10.211, 5.255], [9.045, 14.505, 10.047], [3.756, 8.494, 0.097], [11.909, 4.031, 14.442], [5.211, 12.052, 12.1], [7.013, 1.336, 7.22], [8.641, 7.13, 8.94], [5.482, 8.33, 1.703], [9.087, 7.317, 1.242], [7.767, 6.893, 11.076], [2.929, 10.709, 0.174], [10.538, 2.558, 8.872], [10.834, 4.827, 8.171], [0.064, 13.871, 13.773], [12.733, 13.379, 2.715], [8.521, 13.707, 13.952], [11.344, 8.354, 11.558], [12.804, 8.51, 13.386], [3.469, 8.052, 9.692], [11.149, 2.011, 5.667], [2.328, 5.824, 3.118], [3.697, 4.494, 8.473], [8.353, 3.421, 13.899], [5.677, 3.811, 1.761], [5.205, 2.673, 12.819], [3.693, 0.166, 13.941], [2.064, 2.283, 1.594], [8.558, 9.905, 6.658], [7.378, 1.065, 11.135], [14.099, 7.874, 1.947], [11.553, 9.925, 8.026], [1.971, 13.594, 0.458], [13.837, 4.603, 6.194], [14.372, 10.499, 10.808], [13.175, 2.813, 3.062], [14.561, 3.666, 9.606], [7.317, 3.651, 7.372], [0.77, 10.617, 1.131], [0.312, 1.742, 6.864], [13.464, 1.195, 14.267], [0.603, 8.136, 5.588], [4.343, 12.547, 6.586], [1.021, 10.706, 3.479], [14.332, 6.707, 13.121], [10.615, 2.903, 11.184], [7.776, 9.833, 13.624], [5.447, 6.201, 5.283]]}}, "structure_relaxed_by_dft": {"cubic_cell_side_angstrom": 14.531, "positions_angstrom": {"As": [[13.611, 4.501, 1.374], [6.187, 9.884, 11.514], [6.733, 4.252, 5.055], [11.315, 4.641, 5.825], [0.718, 13.938, 6.139], [1.496, 2.389, 3.907], [7.131, 7.659, 14.244], [4.816, 6.431, 8.92], [9.794, 12.08, 12.489], [8.416, 3.349, 11.535], [5.548, 0.271, 0.91], [10.384, 12.594, 1.963], [9.262, 2.134, 4.026], [13.805, 9.171, 3.998], [4.355, 10.75, 8.923], [7.057, 9.151, 8.243], [6.14, 4.443, 14.072], [7.419, 11.486, 3.26], [12.717, 5.092, 12.305], [0.766, 1.472, 9.174]], "Ge": [[3.227, 4.278, 1.558], [12.72, 8.949, 9.728], [12.314, 0.923, 1.763], [3.397, 4.932, 5.037], [13.567, 6.88, 6.745], [13.112, 12.947, 8.512]], "Se": [[1.162, 14.504, 3.822], [0.407, 11.411, 8.734], [2.965, 3.481, 12.495], [9.424, 4.239, 2.86], [13.288, 0.331, 9.902], [7.92, 10.605, 9.927], [5.501, 0.513, 8.501], [2.99, 5.334, 13.92], [10.621, 10.354, 1.022], [3.245, 12.024, 10.596], [6.549, 13.621, 4.044], [6.686, 12.704, 0.296], [11.785, 11.926, 13.728], [9.553, 8.694, 2.611], [10.69, 14.173, 11.665], [14.041, 7.084, 9.08], [3.706, 14.149, 7.265], [12.455, 6.193, 2.641], [12.904, 13.312, 6.165], [5.901, 5.417, 10.795], [2.716, 9.101, 8.302], [11.111, 11.9, 9.222], [9.899, 1.136, 1.88], [2.137, 5.285, 7.032], [4.524, 13.809, 2.875], [11.426, 7.5, 6.136], [3.869, 2.631, 4.74], [8.646, 5.651, 4.599], [9.566, 12.018, 4.208], [0.027, 3.57, 11.862], [6.737, 9.696, 4.795], [9.045, 14.444, 9.981], [3.817, 8.363, 14.438], [11.815, 4.036, 14.303], [5.13, 12.002, 12.122], [7.216, 1.293, 7.07], [8.396, 7.136, 8.594], [5.539, 8.033, 1.492], [9.157, 7.13, 0.938], [7.839, 6.829, 10.826], [3.036, 10.601, 0.07], [10.279, 2.719, 8.829], [10.739, 4.971, 8.157], [0.115, 13.743, 13.674], [12.643, 13.258, 2.663], [8.564, 13.738, 13.853], [11.173, 8.338, 11.464], [12.562, 8.529, 13.36], [3.132, 7.66, 10.102], [10.956, 2.09, 5.721], [2.221, 5.784, 3.124], [3.746, 4.314, 8.42], [8.375, 3.453, 13.98], [5.561, 3.756, 1.803], [5.241, 2.612, 12.766], [3.681, 0.277, 13.895], [1.976, 2.267, 1.531], [8.475, 9.68, 6.373], [7.444, 1.077, 11.184], [13.955, 7.916, 1.906], [11.46, 9.895, 7.918], [2.009, 13.482, 0.483], [13.746, 4.55, 6.243], [14.24, 10.492, 10.77], [13.016, 2.823, 3.06], [14.393, 3.709, 9.471], [7.302, 3.616, 7.324], [0.882, 10.414, 1.04], [0.469, 1.706, 6.797], [13.406, 1.184, 14.126], [0.742, 8.044, 5.526], [4.285, 11.955, 6.763], [1.063, 10.722, 3.383], [14.196, 6.804, 13.145], [10.736, 2.877, 11.141], [7.703, 9.842, 13.426], [5.38, 6.195, 5.31]]}}, "run_times": ["melt and quench on a learned NEP in LAMMPS, and an anneal on PET-MAD-S 1.6, 6 runs (97 to 103 atoms): 1,059 to 1,240 s each on 4 vCPUs (AMD EPYC).", "r²SCAN+rVV10 relaxation in VASP, 6 runs (97 to 103 atoms): 717 to 1,673 s each on 16 vCPUs (AMD EPYC, Intel Xeon).", "r²SCAN response to a field in VASP, 4 runs (97 to 103 atoms): 935 to 3,895 s each on 16 vCPUs (AMD EPYC, Intel Xeon).", "r²SCAN+rVV10 force constants in VASP, 4 runs (97 to 103 atoms): 486 to 1,471 s each on 16 vCPUs (AMD EPYC, Intel Xeon).", "r²SCAN+rVV10 elastic constants in VASP, 6 runs (97 to 103 atoms): 593 to 1,098 s each on 16 vCPUs (AMD EPYC, Intel Xeon).", "HSE06 levels in VASP, 4 runs (97 to 103 atoms): 169 to 239 s each on 16 vCPUs (AMD EPYC, Intel Xeon).", "r²SCAN optical spectrum in VASP, 4 runs (97 to 103 atoms): 418 to 599 s each on 16 vCPUs (AMD EPYC, Intel Xeon)."]}